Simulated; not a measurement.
{"formula": "V2Co2Ir", "space_group": "P4/mbm", "property": "magnetic ground state among collinear orders", "method": {"name": "r²SCAN", "program": "dft", "known_error": "On metals of V to Ni other than oxides and halides in our tests, it told rightly whether a magnet has a net moment or is an antiferromagnet in 82 of 96, made strong magnets' net moments 14% too large on average, and gave moments to 13 of 22 that have no magnetic order. Its competing phases and elements may have used any of our builds. Put on one zero, their energies agreed within 0.13 meV per atom in nine of ten, but about one magnetic run in fifty ended in another state."}, "notes": ["The moments are spins alone, and a site's is that within a sphere whose radius is about 0.4 of its atom's shortest bond.", "The values with spin–orbit coupling rest on a further run, with no atom moved and the spins started along c. All the others leave it out.", "r²SCAN puts the magnetic metals Cr, Fe and Co too low in energy beside many of their compounds, so one that has been made can seem unstable, most of all where that element is among its competing phases.", "Plain r²SCAN's moments in the antiferromagnetic metals that we tested were about right where the measured ones are large, but 1 to 2 μB too high where those are about 2 μB or less. Plain r²SCAN also gives moments, small or large, to many metals that have no magnetic order."], "caution": "Some of these results are doubtful; see the notes after them.", "values": {"magnetic_order": "antiferromagnetic", "kind_of_order_is_decided_in_this_method": false, "net_moment_μB_per_formula_unit": 0.0, "site_moments_μB": {"V": [0.03, -0.03], "Co": [0.74, -0.74]}, "with_spin_orbit": {"sizes_of_spin_moments_μB": {"Co": 0.75}}, "without_it_on_the_same_k_points": {"sizes_of_spin_moments_μB": {"Co": 0.75}}, "list_of_orders": [{"order": "the ground state's order (spins opposed in none of the Co–Co pairs at 2.36 Å, none at 3.65 Å and all at 3.67 Å)", "energy_meV_per_magnetic_atom": -1.5}, {"order": "Co opposed to V (spins opposed in all of the Co–V pairs at 2.31 Å, none of the Co–Co pairs at 2.36 Å, all of the Co–V pairs at 2.45 Å, none of the Co–Co pairs at 3.65 Å and none at 3.67 Å) (0.3 μB on V)", "energy_meV_per_magnetic_atom": 0}, {"order": "spins opposed in all of the Co–V pairs at 2.31 Å, half of the Co–Co pairs at 2.36 Å, 2/3 of the Co–V pairs at 2.45 Å, half of the Co–Co pairs at 3.65 Å and half at 3.67 Å (0.2 μB on only 3/4 of the V and 0.6 μB on Co)", "energy_meV_per_magnetic_atom": 1.7}]}, "structure": {"cell": {"a": 6.576, "c": 2.795}, "sites": [["V", "4g", 0.176, 0.676, 0], ["Co", "4h", 0.3736, 0.8736, 0.5], ["Ir", "2b", 0, 0, 0.5]], "relaxed_in": "r²SCAN", "starting_structure": "a calculated one from the Alexandria database"}, "ground_state": {"method": "r²SCAN", "program": "dft", "energy_above_hull_meV_per_atom": 162}, "notes_on_the_results": {"notes": ["By their coarse meshes of k-points, the list's energies can be several meV off.", "The magnetic order is undecided, since the lowest states are too close to rank with confidence. One of them has a net moment of 0.5 μB per formula unit, and the values are for another. Spins are parallel out to 3.65 Å, and opposed in all of the Co–Co pairs at 3.67 Å and in all at 4.61 Å. The spins form (100) layers 1.7 Å apart, two up and two down.", "This is the lowest state found from 47 collinear starts. The list's distances and energies, per Co, are from rougher runs with fewer k-points, on the structure relaxed from parallel spins. With the two compared states relaxed and with the full k-points, this state lies 3.2 meV per Co below the state that parallel spins led to. Some spins of a parallel start turned over by themselves, so there is no relaxed parallel state to compare with. The list leaves out further states, from +1.7 up."]}}